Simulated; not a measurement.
{"formula": "Ge2As2Se5", "space_group": "P-3m1", "property": "relaxed structure and formation energy", "method": {"name": "r²SCAN+rVV10", "program": "dft", "known_error": "On layered crystals in our tests, it missed measured formation enthalpies by 0.08 eV per atom and volumes by 1.9% on average. Its competing phases and elements may have used any of our builds. Put on one zero, their energies agreed within 0.13 meV per atom in nine of ten, but about one magnetic run in fifty ended in another state."}, "notes": ["The hull is built from a list of measured and predicted phases of these elements, in the same method. Most of those were relaxed by a learned potential and then loosely by DFT, which in a few left the potential's cell as it was.", "A label such as Se1 counts that element's sites, in the structure's order.", "The formation energy is relative to diamond Ge, grey As and trigonal Se.", "Our list of phases has no other structure of this formula, so none was compared."], "caution": "Some of these results are doubtful; see the notes after them.", "structure": {"cell": {"a": 3.849, "c": 15.819}, "sites": [["Ge", "2d", "1/3", "2/3", 0.1059], ["As", "2c", 0, 0, 0.3195], ["Se", "1a", 0, 0, 0], ["Se", "2d", "1/3", "2/3", 0.408], ["Se", "2d", "1/3", "2/3", 0.7919]], "relaxed_in": "r²SCAN+rVV10", "before_relaxation": {"source": "a calculated one from the Alexandria database", "space_group": "P-3m1", "cell": {"a": 3.888, "c": 16.514}, "sites": [["Ge", "2d", "1/3", "2/3", 0.1028], ["As", "2c", 0, 0, 0.3099], ["Se", "1a", 0, 0, 0], ["Se", "2d", "1/3", "2/3", 0.3952], ["Se", "2d", "1/3", "2/3", 0.7973]]}}, "values": {"formation_energy_eV_per_atom": -0.128, "energy_above_hull_meV_per_atom": 98, "cohesive_energy_eV_per_atom": 3.21, "band_gap_eV": 0.56, "gap_is_direct": true, "least_direct_gap_eV": 0.56, "density_g_per_cm3": 5.65, "volume_Å3_per_atom": 22.55, "magnetic_order": "none", "dimensions_of_bonding": 2, "is_polar": false, "nearest_neighbours_Å": {"As–Se": 2.63, "Ge–Se": 2.75}, "neighbours": {"Ge": "6 Se (3 at 2.75 and 3 at 2.78 Å) [GeSe₆ octahedron]", "As": "6 Se (3 at 2.63 and 3 at 2.84 Å) [AsSe₆ octahedron, angles 85 to 94°]", "Se1": "6 Ge at 2.78 Å", "Se2": "3 As at 2.63 Å", "Se3": "3 Ge at 2.75 Å and 3 As at 2.84 Å"}, "shortest_distances_of_other_pairs_Å": {"Ge–Ge": 3.85}, "lowest_mixture_of_other_formulas": [{"formula": "GeSe2", "space_group": "I-42d", "share_of_atoms": 0.667, "formation_energy_eV_per_atom": -0.301, "structure_is_from": "the Materials Project"}, {"formula": "As2Se3", "space_group": "P2_1/c", "share_of_atoms": 0.185, "formation_energy_eV_per_atom": -0.137, "structure_is_from": "the Materials Project"}, {"formula": "As", "share_of_atoms": 0.148}], "energy_above_that_mixture_meV_per_atom": 98}, "notes_on_the_results": {"notes": ["DFT reaches this structure both by itself and after a learned potential has taken the relaxation's first steps. No distortion of lower symmetry was looked for, except any that an order of spins or orbitals brings, so the crystal may be unstable against one.", "With a gap as narrow as this crystal's, r²SCAN+rVV10 can put the wrong valley lowest, as it does in Ge.", "Through its 6 Se, Ge shares edges with 9 Ge and 3 As, and corners with 3 Ge (Ge–Se–Ge 180°) and 3 As. Through its 6 Se, As shares edges with 3 Ge and 6 As, and corners with 3 Ge.", "The strongest bonds, judged by their lengths, form layers, and the shortest contact between those is Se–Se at 3.66 Å.", "No moments survive from a start with parallel spins.", "The band gap is direct, at a point near k = (0, 0.06, 0.36). Here k is in the reciprocal axes of the conventional cell.", "At its size, the gap in r²SCAN+rVV10 is typically 20 to 40% too narrow, by our tests, and can be under half the real one."]}, "run_times": {"relaxation_and_ground_state": ["The learned potential PET-MAD, first guess at the structure, which DFT may not use (9 atoms): 10 s on 4 vCPUs (Intel Xeon).", "r²SCAN+rVV10 single point, 2 runs (9 atoms, 72 k-points, spin-polarised): 8 to 30 s each on 4 vCPUs.", "r²SCAN+rVV10 relaxation (9 atoms, 144 k-points, 7 steps): 13 s on 16 vCPUs (Intel Xeon Platinum 8488C).", "r²SCAN+rVV10 relaxation, 2 runs (9 atoms): 10 s (72 k-points, 6 steps) and 21 s (225 k-points, 4 steps) on 4 vCPUs.", "r²SCAN+rVV10 single point with band energies (9 atoms, 144 k-points, bands at 97 k-points): 7 s on 16 vCPUs (AMD EPYC).", "r²SCAN+rVV10 single point with band energies, 3 runs (9 atoms, 144 k-points): from 12 s (bands at 54 k-points) to 13 s (bands at 30 k-points) on 4 vCPUs (AMD EPYC), summing to 37 s.", "Together these used 13 vCPU-minutes."]}}